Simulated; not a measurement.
{"series": "Knocking atoms off bare Ge(100), with buckled dimers (p(2×2)), then modified (added HF: 8 in the cell, or 6.3 per nm²), along the normal", "what_changes": "the kicked atoms", "about": "These values are gathered from the members' own records, and the series may have further members that aren't given here. A pair of members is compared in the methods that have both. The methods disagree on it if two put it in opposite orders, each by more than any stated margin, and it's otherwise too close to tell if one is within that margin. Signs are counted likewise. A percentage is null where the mean size is within the margin. Agreement between methods doesn't show that they're right.", "quantities": [{"quantity": "the least kick that takes it off, in eV", "methods_and_checks": ["Molecular dynamics in r²SCAN in VASP, on few k-points, with each threshold found to within 3%. Where surfaces are compared, each has one site, chosen for its few bonds to the host, and beside a foreign atom if any is. It needn't be the easiest site. A group's atoms all get the same velocity, and the threshold for a recoil of just one of them could be quite different. A sample was searched again in other functionals. Three thresholds in r²SCAN were checked against electron-beam damage. A threshold's largest part is the energy to free an atom, which was checked by 24 elements' cohesive energies, without zero-point or spin–orbit terms. In r²SCAN those are a mean of 0.36 eV (6%) off, and the differences between elements 0.51 eV (25%), of which 94% have the right sign. The three thresholds meet the marks that were set beforehand, but those differences miss theirs, of 20%, so a comparison between elemental solids is rough."], "members": [{"member": "GeF₂ from atom 60, with 2 bonds to Ge", "r²SCAN": 3.83}, {"member": "HF from atom 80, with 0 bonds to the rest", "note": "Its own record lists doubts.", "r²SCAN": 1.36}]}, {"quantity": "the frozen removal energy, in eV", "methods_and_checks": ["In VASP, on few k-points. The energy to take the kicked atoms far away with every atom frozen, theirs and the slab's, as single points on the r²SCAN structure. The slab and the free atoms are each neutral, and each the lowest that a few starting spins led to. The other methods start from r²SCAN's electronic states, and only rVV10 has long-range dispersion. Nothing relaxes, so it's more than a desorption energy. It can't be measured."], "members": [{"member": "GeF₂ from atom 60, with 2 bonds to Ge", "r²SCAN": 2.75, "r²SCAN+rVV10": 2.99, "PBEsol": 2.61, "RPBE": 1.72, "HSE06": 2.67}, {"member": "HF from atom 80, with 0 bonds to the rest", "note": "Its own record lists doubts.", "r²SCAN": 1.17, "r²SCAN+rVV10": 1.23, "PBEsol": 1.21, "RPBE": 0.79, "HSE06": 1.07}], "agreement": {"margin": 0.1, "all methods": {"on_each_member's_sign": {"agree": 2, "disagree": 0}, "on_each_pair's_order": {"agree": 1, "disagree": 0}}, "r²SCAN+rVV10 against r²SCAN": {"on_each_member's_sign": {"agree": 2, "disagree": 0}, "on_each_pair's_order": {"agree": 1, "disagree": 0}, "mean_difference": 0.15, "mean_absolute_difference_as_percent_of_the_mean_size": 7.7, "mean_absolute_difference_in_changes_between_members_as_percent_of_their_mean_size": 11.4}, "PBEsol against r²SCAN": {"on_each_member's_sign": {"agree": 2, "disagree": 0}, "on_each_pair's_order": {"agree": 1, "disagree": 0}, "mean_difference": -0.05, "mean_absolute_difference_as_percent_of_the_mean_size": 4.6, "mean_absolute_difference_in_changes_between_members_as_percent_of_their_mean_size": 11.4}, "RPBE against r²SCAN": {"on_each_member's_sign": {"agree": 2, "disagree": 0}, "on_each_pair's_order": {"agree": 1, "disagree": 0}, "mean_difference": -0.705, "mean_absolute_difference_as_percent_of_the_mean_size": 36.0, "mean_absolute_difference_in_changes_between_members_as_percent_of_their_mean_size": 41.1}, "HSE06 against r²SCAN": {"on_each_member's_sign": {"agree": 2, "disagree": 0}, "on_each_pair's_order": {"agree": 1, "disagree": 0}, "mean_difference": -0.09, "mean_absolute_difference_as_percent_of_the_mean_size": 4.6, "mean_absolute_difference_in_changes_between_members_as_percent_of_their_mean_size": 1.3}}}]}